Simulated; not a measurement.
{"formula": "RbKV2Cl8", "space_group": "R-3", "property": "effective masses", "method": {"name": "r²SCAN+U+rVV10 without spin–orbit coupling or phonons, as the bare bands' conductivity masses, averaged over each edge's carriers at 300 K", "program": "The DFT code and BoltzTraP2 26.3.1"}, "notes": ["A carrier's mass is the harmonic mean over directions.", "The distance to the next band is the least at one k-point, among the states within 0.1 eV of the edge.", "A density-of-states mass is that of one band with both spins which would hold as many carriers.", "The moments are held in their order, which a real crystal may have lost at 300 K. Another order, even of nearly the same energy, can halve or double a heavy mass.", "These masses can depend strongly on the U, and with the same U two codes differed by a quarter in one of our tests. Real carriers in such a crystal may hop as small polarons, which are left out.", "Coordinates of k are in the reciprocal axes of the conventional cell.", "The remaining notes are on the crystal's structure and ground state.", "In our tests on five chlorides and bromides, the gap in r²SCAN with a U was up to 1.5 eV too narrow.", "r²SCAN+U+rVV10 can choose the wrong magnetic order, or give one to a crystal that really has none."], "caution": "Some of these results are doubtful; see the notes after them.", "values": {"electron_mass_mₑ": 16, "electron_masses_by_direction_mₑ": {"in the ab plane": 16, "along c": 17}, "electron_density_of_states_mass_mₑ": 14, "effective_density_of_conduction_states_at_300_K_per_cm3": 1.3e+21, "conduction_bottom_at": "near k = (0.46, −0.42, 1.27)", "distance_to_the_next_conduction_band_of_its_spin_eV": 0.0, "distance_to_the_conduction_bottom_of_the_other_spin_eV": 0.88, "hole_mass_mₑ": 14, "hole_masses_by_direction_mₑ": {"in the ab plane": 17, "along c": 10}, "hole_density_of_states_mass_mₑ": 11, "effective_density_of_valence_states_at_300_K_per_cm3": 8.6e+20, "valence_top_at": "near k = (0.46, −0.42, 1.27)", "distance_to_the_next_valence_band_of_its_spin_eV": 0.0, "distance_to_the_valence_top_of_the_other_spin_eV": 1.7}, "structure": {"cell": {"a": 6.723, "c": 27.125}, "sites": [["Rb", "3a", 0, 0, 0], ["K", "3b", 0, 0, 0.5], ["V", "6c", 0, 0, 0.2566], ["Cl", "6c", 0, 0, 0.3387], ["Cl", "18f", -0.0075, 0.3851, 0.4362]], "relaxed_in": "r²SCAN+U+rVV10 (U = 1 eV on V)", "starting_structure": "a calculated one from the Alexandria database"}, "ground_state": {"method": "r²SCAN+U+rVV10", "program": "dft", "energy_above_hull_meV_per_atom": 90, "magnetic_order": "ferromagnetic", "kind_of_order_is_decided_in_this_method": false}, "notes_on_the_results": {"notes": ["The remaining notes are on the crystal's structure and ground state.", "The magnetic order is undecided, since the lowest states are too close to rank with confidence.", "The gap depends on the order: in r²SCAN+U+rVV10 and on the same k-points, another state, with opposed spins and no net moment, has a gap that is 0.12 eV wider."], "on_the_method": {"known_error": "We have no test on magnets or on bands as narrow as its electrons' and holes', whose masses depend strongly on the functional and the U, and whose real carriers often hop as small polarons."}}, "run_times": {"this_property": ["r²SCAN+U+rVV10 single point with band energies, 6 runs (12 atoms, 196 k-points, spin-polarised): from 13 s (bands at 1 k-point) to 95 s (bands at 257 k-points) on 16 vCPUs (Intel Xeon), summing to 4.6 min.", "BoltzTraP2, band interpolation and Boltzmann transport (12 atoms, 10 bands, 271 irreducible k-points): 5 s on 4 vCPUs (Intel Xeon).", "Together these used 74 vCPU-minutes."]}}